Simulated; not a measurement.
{"formula": "FeAl2O4", "space_group": "Fd-3m", "property": "the elastic constants, and the bulk, shear and Young's moduli", "method": {"name": "small strains, starting from the crystal as relaxed in LAK", "program": "VASP 6.6.1", "run_in": "LAK", "as_run": ["VASP strained the relaxed crystal, in LAK."], "in_general": "The cell is strained slightly along each independent direction, its atoms are relaxed, and the elastic constants are read from the stresses, in the ground state's own method and magnetic order. The moduli are Hill's means for a dense polycrystal at 0 K. They say how a perfect crystal gives at first, and nothing of when it yields or breaks. Our DFT code, VASP or ABINIT gives the forces and stresses, and our own scripts fit the constants to them. Outside our DFT code they also relax the atoms, and they correct VASP's stress for its cutoff."}, "notes": ["VASP strained the relaxed crystal, in LAK."], "values": {"bulk_modulus_in_GPa": 205, "shear_modulus_in_GPa": 88, "Young's_modulus_in_GPa": 231}, "structure": {"origin_choice": 2, "cell": {"a": 8.179}, "sites": [["Fe", "8a", 0.125, 0.125, 0.125], ["Al", "16d", 0.5, 0.5, 0.5], ["O", "32e", 0.2656, 0.2656, 0.2656]], "relaxed_in": "LAK", "starting_structure": "a calculated one from the Materials Project"}, "notes_on_the_results": {"notes": ["Elastic constants in GPa (atoms relaxed under strains of about 1%, averaged over magnetic domains): C₁₁ = 277, C₁₂ = 169, C₄₄ = 123.", "A polycrystal, by Hill's mean: bulk modulus 205 GPa, shear modulus 88.2 GPa, Young's modulus 231 GPa, Poisson's ratio 0.31."]}, "run_times": {"this_calculation": ["The learned potential PET-OMat, finite-difference Hessian to precondition DFT's relaxation, 5 runs (14 atoms): 12 to 13 s each on 4 vCPUs (AMD EPYC), summing to 62 s.", "VASP, LAK relaxation in a fixed cell for the elastic constants, 2 runs (14 atoms, 7×7×7 k-mesh, spin-polarised): 17 min (5 steps) and 18 min (4 steps) on 32 vCPUs (AMD EPYC).", "VASP, LAK relaxation in a fixed cell for the elastic constants, 3 runs (14 atoms, 7×7×7 k-mesh, spin-polarised): from 5.6 min (2 steps) to 20 min (4 steps) on 16 vCPUs, summing to 41 min.", "Together these used 30 vCPU-hours."]}}